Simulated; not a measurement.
{"formula": "Fe3Ir", "space_group": "P4/mmm", "property": "surface energy and work function", "of": {"face": "(0 0 1)", "terminations": ["FeIr, with 2 Fe at 1.46 Å beneath it as cut", "2 Fe, with FeIr at 1.46 Å beneath it as cut"]}, "method": {"name": "r²SCAN on a slab", "program": "dft", "known_error": "In our r²SCAN tests on four faces of Fe and Ni, work functions were 0.25 to 1.0 eV too low, and Fe's mean surface energy matched measurement; other magnets' are untested."}, "notes": ["The slab was started in the crystal's magnetic order, and no other was tried at the face.", "The surface stress is rough: in our test on one face of a metal, it went from 0.8 to 1.9 N/m with the mesh and the thickness.", "The moments are sizes, for each element's outermost atoms, however deep those lie. Each is within a sphere whose radius is about 0.4 of its atom's shortest bond, so a change in that bond at the face changes the value by that alone.", "The cut breaks 40.3 Fe–Fe (2.55 to 2.93 Å), 23.0 Fe–Ir (2.55 Å) and 5.8 Ir–Ir (2.93 Å) bonds per nm², for the two new faces together.", "The slab's two sides differ, so its energy and stress are their means, and any pair of numbers is in the order of the terminations.", "The slab is bare and stoichiometric. A learned potential (PET-OMat) chose its cut and starting positions, from which r²SCAN relaxed it, with its middle held. A reconstruction may have been missed, and no other thickness was tried.", "The values leave out spin–orbit coupling.", "The remaining notes are on the crystal's structure and ground state.", "The magnetic orders were compared without spin–orbit coupling, which is strong on Ir, and can change which is lowest.", "r²SCAN can give a metal moments that are too large, or that the real one lacks, and can choose the wrong order."], "values": {"mean_surface_energy_J_per_m2": 2.88, "work_function_eV": [4.37, 3.54], "mean_tensile_surface_stress_averaged_over_directions_N_per_m": 2.5, "outer_atoms_move_out_from_slab_middle_A": [{"Fe": 0.06, "Ir": -0.08}, {"Fe": -0.06}], "moment_within_spheres_of_topmost_atoms_μB": [{"Fe": 3.36, "Ir": 0.96}, {"Fe": 3.29, "Ir": 0.84}], "their_moment_within_spheres_in_the_crystal_μB": [{"Fe": 2.93, "Ir": 0.81}, {"Fe": 3.08, "Ir": 0.81}]}, "structure": {"cell": {"a": 4.17, "c": 2.93}, "sites": [["Fe", "1a", 0, 0, 0], ["Fe", "2e", 0, 0.5, 0.5], ["Ir", "1c", 0.5, 0.5, 0]], "relaxed_in": "r²SCAN", "starting_structure": "a calculated one from the Alexandria database", "slab": {"atoms": 16, "thickness_A": 11.7, "surface_cell": {"a": 4.17, "b": 4.17, "gamma": 90.0}}}, "ground_state": {"method": "r²SCAN", "program": "dft", "energy_above_hull_meV_per_atom": 0, "magnetic_order": "ferromagnetic"}, "notes_on_the_results": {"notes": ["Another cut of this face gives 2.93 J/m²."]}, "run_times": {"this_property": ["The learned potential PET-OMat, first guess at the structure, which DFT may not use (4 atoms): 10 s on 4 vCPUs (AMD EPYC).", "The learned potential PET-OMat, screening and relaxations of candidate slabs, 3 runs (at most 96 atoms): from 28 s (1 face) to 1.9 min (13 faces) on 16 vCPUs, summing to 3.0 min.", "r²SCAN relaxation in a fixed cell, 5 runs (spin-polarised, cell with vacuum): from 38 s (12 atoms, 117 k-points, 4 steps) to 3.7 min (32 atoms, 52 k-points, 5 steps) on 16 vCPUs (Intel Xeon), summing to 8.7 min.", "r²SCAN single point, 7 runs (spin-polarised): from 32 s (8 atoms, 2,093 k-points) to 3.0 min (32 atoms, 91 k-points, cell with vacuum) on 16 vCPUs (Intel Xeon), summing to 9.7 min.", "r²SCAN single point, 3 runs (4 atoms, spin-polarised): from 23 s (3,887 k-points) to 72 s (4,180 k-points) on 4 vCPUs (Intel Xeon), summing to 2.3 min.", "Together these used 5.9 vCPU-hours.", "These runs were for 5 cuts of its faces together."]}}